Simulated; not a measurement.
{"formula": "Ca2EuIrO6", "space_group": "R-3", "property": "electric field gradients and quadrupole couplings", "method": {"name": "r²SCAN", "program": "dft", "known_error": "These runs use the DFT code's usual PAW data, as the ground state did."}, "notes": ["The gradients are for atoms at rest. Vzz is the tensor's principal value of largest size. A coupling is the size of eQVzz/h, for the isotope's tabulated quadrupole moment Q (Stone, IAEA, INDC(NDS)-0833, 2021).", "Spin–orbit coupling is left out, which can move the gradients at and beside Eu and Ir. In our tests it moved some heavy elements' by next to nothing, and Bi's in Bi₂Se₃ by over half.", "The gradients are those of the magnetic state, whose order, uneven filling of the orbitals or slight distortion can give a site a gradient or an asymmetry that the structure's symmetry forbids. Where it makes a site's atoms differ, the largest is given. An NQR line leaves out the hyperfine field of that order, which would split it.", "The gradient at Ir depends on how its open d shell is filled, which spin–orbit coupling, left out here, can change. In our tests on four salts of Fe with nearly degenerate d orbitals, the splittings were mostly 1.6 to 3 times too large.", "The remaining notes are on the crystal's structure and ground state.", "r²SCAN can make the volume of a compound of divalent Eu 5% too small. It also binds trivalent Eu too weakly, by about 0.6 eV for each Eu atom beyond its usual error, in our test against measurement.", "The magnetic orders were compared without spin–orbit coupling, which is strong on Ir, and can change which is lowest.", "r²SCAN can give a metal moments that are too large, or that the real one lacks, and can choose the wrong order."], "caution": "Some of these results are doubtful; see the notes after them.", "structure": {"cell": {"a": 5.832, "c": 13.687}, "sites": [["Ca", "6c", 0, 0, 0.2739], ["Eu", "3a", 0, 0, 0], ["Ir", "3b", 0, 0, 0.5], ["O", "18f", 0.0401, 0.2909, 0.5834]], "relaxed_in": "r²SCAN", "starting_structure": "a calculated one, made by putting other elements into a structure from the Materials Project or the Crystallography Open Database and relaxing it with the learned potential PET-OMat"}, "values": {"sites": {"Ca": {"Vzz_1e21_V_per_m2": 3.53, "asymmetry": 0.0, "isotope": "43Ca", "quadrupole_coupling_size_MHz": 3.48, "highest_NQR_line_MHz": 0.746}, "Eu": {"Vzz_1e21_V_per_m2": null}, "Ir": {"Vzz_1e21_V_per_m2": -3.67, "asymmetry": 0.0, "Vzz_axis": "along c", "isotope": "191Ir", "quadrupole_coupling_size_MHz": 72.5, "highest_NQR_line_MHz": 36.2}, "O": {"Vzz_1e21_V_per_m2": 7.1, "asymmetry": 0.22, "isotope": "17O", "quadrupole_coupling_size_MHz": 4.4, "highest_NQR_line_MHz": 1.31}}}, "ground_state": {"method": "r²SCAN", "program": "dft", "energy_above_hull_meV_per_atom": 61, "magnetic_order": "ferrimagnetic"}, "notes_on_the_results": {"notes": ["In 10²¹ V/m², Vzz comes out as +8.03 (asymmetry 0.00) at Eu. That isn't given as a value, since the f shell isn't half full, and this calculation can't be relied on for which of its orbitals are filled.", "By Löwdin's projections in the DFT code, Ir's d orbitals hold 6.71 electrons, and dxy + dx²−y² − (dxz + dyz)/2 − dz² is −0.04, with z along the axis of Vzz. These counts move charge from anions to cations, so they compare only between sites with like neighbours, and to about 0.03 electron. A positive imbalance makes Vzz more positive, but uneven p orbitals, which aren't counted, often outweigh it.", "The gradient at Ir is less sure than the known error says.", "At Ca and O, a coarser mesh of k-points may change the gradient by up to a quarter, or by 0.04 × 10²¹ V/m² where it is small.", "The remaining notes are on the crystal's structure and ground state.", "Its Eu has a moment of about 6 μB, which marks it as trivalent, or nearly so. The real trivalent ion has no moment in its ground state, since its orbital moment, which is left out here, cancels its spin. r²SCAN also puts its one empty majority-spin 4f level at or just above the Fermi level, which closes any real gap or makes it far too narrow.", "r²SCAN puts europium's filled 4f states too high, which often closes a gap, and then makes its magnetic order unreliable. In that functional the crystal's electrons nearly fill whole bands, so the real one may well be a semiconductor."]}, "run_times": {"this_property": ["r²SCAN single point with electric field gradients (10 atoms, 15×15×15 k-mesh, spin-polarised): 56 s on 16 vCPUs (Intel Xeon).", "r²SCAN single point with electric field gradients on a coarser k-mesh as a check (10 atoms, 11×11×11 k-mesh, spin-polarised): 45 s on 16 vCPUs (Intel Xeon).", "r²SCAN single point (10 atoms, 9×9×9 k-mesh, spin-polarised): 22 s on 16 vCPUs (AMD EPYC).", "Together these used 33 vCPU-minutes."]}}